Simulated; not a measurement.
{"formula": "Cu2ZnGeS4", "space_group": "Pmn2_1", "property": "point defect", "of": {"defect": "Al on Zn's site"}, "method": {"name": "HSE06 supercell at one k-point, with the atoms held where r²SCAN left them after a search in PBEsol, and corrected for its size", "program": "VASP 6.6.1, with our DFT code for the band gap and the permittivities, and pydefect 0.10.1 for the correction", "known_error": "Twenty donors' levels were 0.13 eV from measured ones on average, but the eight deeper than 0.1 eV were 0.3 off and the worst 1.2."}, "notes": ["Charges from +1 to −1 were calculated, in a supercell of 64 atoms whose images lie 11.6 Å apart. There, at one mean-value k-point, away from Γ, VASP relaxed nine defect structures with PBEsol, and then, with r²SCAN, the best at each charge that the defect held. A relaxation stops, often at its first step in the second functional, once it is predicted to gain under 4 meV more in the first or 8 meV in the second, and that gain is counted. One that runs out of steps may have up to 50 meV left. The size correction (after Kumagai and Oba) uses a static permittivity of 9.3 to 10.2 by axis.", "Only the nearest neighbours are listed, so longer bonds may be left out.", "The remaining notes are on the crystal's structure and ground state.", "A real form can lie above another if it is made at high pressure or temperature. DFT can also misrank two forms, as r²SCAN puts rutile above anatase, and hcp Co above bcc.", "r²SCAN puts Cu's and Ag's filled d levels too high, so such a compound's gap is typically 0.6 to 1.1 eV too narrow, and can close."], "caution": "The crystal's structure or ground state is in some doubt; see the notes after the results.", "values": {"host_band_gap_eV": 1.77, "stable_charges": [1, -1], "further_charges_may_be_stable": true, "transition_levels": [{"charges": "+1/-1", "above_valence_band_eV": 1.61, "below_conduction_band_eV": 0.16}]}, "structure": {"cell": {"a": 7.414, "b": 6.482, "c": 6.17}, "sites": [["Cu", "4b", 0.2492, 0.17, 0], ["Zn", "2a", 0, 0.3437, 0.4924], ["Ge", "2a", 0, 0.6672, 0.9924], ["S", "2a", 0, 0.341, 0.8723], ["S", "2a", 0, 0.678, 0.3571], ["S", "4b", 0.2441, 0.8379, 0.8686]], "relaxed_in": "r²SCAN", "starting_structure": "a calculated one from the Materials Project"}, "ground_state": {"method": "r²SCAN", "program": "our DFT code", "energy_above_hull_meV_per_atom": 6, "magnetic_order": "none"}, "notes_on_the_results": {"notes": ["VASP then ran HSE06 on three of the defect's structures and on the perfect cell, with the atoms held. Those are the states that were stable in r²SCAN or might become so, and the hybrid hasn't tested any other charge. The valence-band top is the perfect cell's highest level, moved by r²SCAN's step from its k-point to the true top, and the gap of 1.8 eV is HSE06's by our DFT code.", "As the Fermi level rises through the gap, the defect's charge goes from +1 to −1. (+1/−1) lies 1.61 eV above the valence-band top and 0.16 eV below the conduction-band bottom. It takes more than one electron at once, but there the charge 0 lies 0.01 eV higher, so near that a negative U isn't shown.", "Counting from the valence-band top, the study from r²SCAN's energies, in the same gap, has (+1/−1) at 1.54 eV.", "At a charge of +1, it has 4 S at 2.26 to 2.29 Å, where Zn had 4 S at 2.32 to 2.36 Å. At a charge of −1, it has 4 S at 2.20 to 2.32 Å, where Zn had 4 S at 2.32 to 2.36 Å, and one S atom has moved 1.0 Å off its site.", "At a charge of −1 the extra electrons spread widely from each of the search's usual starting structures that settled in PBEsol, whose conduction band lies too low. So four distorted starting structures were relaxed again at a k-point where that band lies 0.45 eV higher. The lowest structure that kept those electrons localised was relaxed in r²SCAN at the usual k-point, and kept them there too.", "The remaining notes are on the crystal's structure and ground state.", "The crystal lies 6 meV per atom above another structure of this formula, one from our own calculations in space group I-4."]}, "run_times": {"this_property": ["Our DFT code, r²SCAN single point (16 atoms, 36 k-points): 16 s on 4 vCPUs (AMD EPYC).", "Our DFT code, HSE06 single point with band energies (16 atoms, 54 k-points, bands at 1 k-point): 2.0 min on 16 vCPUs (AMD EPYC).", "Our DFT code, r²SCAN single point with band energies (16 atoms, 64 k-points, bands at 4 k-points): 22 s on 4 vCPUs (AMD EPYC).", "Our DFT code, r²SCAN DFPT Γ-point phonons, permittivity and Born charges with their ground state (16 atoms, 96 k-points, 294-point k-mesh for the density and further k-points of its own for the field's response): 3.4 min on 16 vCPUs (AMD EPYC).", "pydefect, finite-size charge corrections, 14 runs: 2 to 3 s each on 4 vCPUs, summing to 30 s.", "Its runs, timed or not, include those on the perfect crystal, and the semilocal search for the defect's structures."]}}